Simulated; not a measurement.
{"formula": "Ba2Ag5Au3", "space_group": "Ibam", "property": "orbital make-up of the electronic states", "method": {"name": "r²SCAN, with Löwdin's projections of the states", "program": "our DFT code", "known_error": "In our tests on 61 crystals, our DFT code and VASP agreed within 0.05 eV on a centre and 1 point on a share nine times in ten, but another choice of orbitals often changes a share by 10 to 60% of itself, and typically moves a centre by 0.1 eV, or by 0.3 for an early metal's d and 0.7 for a metal's p."}, "notes": ["Our DFT code projects the states on free atoms' orbitals, made orthogonal by Löwdin's method, and our own script averages over energy, so counts and shares are approximate.", "A shell's centre is the mean energy of the middle 80% of its filled states, over all its element's atoms, and its marks are the means around their 10% and 90% points. Its count includes its share of the bonds, so a formally empty shell has one too.", "Energies are from the Fermi level, and states are counted down to −12 eV, or −17 for Ba 5p. A shell may have gaps between its marks, so its centre is a mean and needn't be a level. Weight in a distant band can pull a mark far out, and the centre too.", "Densities of states are of both spins, and are converged to about 5%, except beside narrow peaks and in dips. Those at the Fermi level are averaged over about 0.1 eV, so beside a steep edge they take in its tail.", "The empty d shell of Ba is projected on for the shares, and not for the counts.", "The d shell of Ba is wide enough to take in part of the neighbours' states, so its weight at the Fermi level can be too high.", "These states are calculated without spin–orbit coupling, which would split Au 5d and Ba 5p."], "caution": "Some of these results are doubtful; see the notes after them.", "structure": {"cell": {"a": 11.384, "b": 13.556, "c": 6.349}, "sites": [["Ba", "8j", 0.2261, 0.3742, 0], ["Ag", "4a", 0, 0, 0.25], ["Ag", "8g", 0, 0.2091, 0.25], ["Ag", "8j", 0.0991, 0.6459, 0], ["Au", "4b", 0.5, 0, 0.25], ["Au", "8j", 0.1643, 0.1099, 0]], "relaxed_in": "r²SCAN", "starting_structure": "a calculated one from the Alexandria database"}, "values": {"filled_shells": {"Ba 5p": {"electrons_per_atom": 6.0, "centre_eV": -13.93, "lower_mark_eV": -14.0, "upper_mark_eV": -13.8}, "Ag 4d": {"electrons_per_atom": 9.9, "centre_eV": -4.7, "lower_mark_eV": -5.8, "upper_mark_eV": -3.3}, "Au 5d": {"electrons_per_atom": 9.8, "centre_eV": -4.33, "lower_mark_eV": -5.6, "upper_mark_eV": -3.2}}, "states_at_the_fermi_level_per_eV_per_atom": 0.26, "mean_states_per_eV_per_atom_in_ranges_from_the_fermi_level": {"−1.5 to 0 eV": 0.28, "−0.3 to 0 eV": 0.21, "0 to 0.3 eV": 0.31, "0 to 1.5 eV": 0.46}, "shares_at_the_fermi_level_percent": {"Ba 5d": 31, "Ag 4d": 5, "Au 5d": 5, "the rest": 59}, "states_at_the_fermi_level_per_eV_per_atom_of_its_element": {"Ba 5d": 0.4, "Ag 4d": 0.028, "Au 5d": 0.04}}, "ground_state": {"method": "r²SCAN", "program": "our DFT code", "energy_above_hull_meV_per_atom": 59, "magnetic_order": "none"}, "notes_on_the_results": {"notes": ["Within 1.5 eV of the Fermi level the density of states, per eV and atom and averaged over about 0.1 eV, is highest (0.61) at +1.15 eV. Within 1.5 eV of the Fermi level it is lowest (0.21) at −0.10 eV.", "The rest of the states lies in shells that aren't named, such as most elements' outer s, or in no orbital, as between the atoms. At the Fermi level it is so large that the named shells are a poor description. Most metals' empty p shells aren't projected on, so their neighbours' counts and shares take in part of that weight."]}, "run_times": {"this_property": ["Our DFT code, r²SCAN single point with density of states, 2 runs (20 atoms, 7×7×7 k-mesh, 12×12×12 k-mesh for the density of states): 2.5 to 5.9 min each on 16 vCPUs.", "Of these, the runs added for the analysis of the shells (methods run: r²SCAN) used 40 vCPU-minutes.", "Of these, the runs added for the analysis of the Fermi level (methods run: r²SCAN) used 95 vCPU-minutes.", "A calculation may also rest on runs that weren't added for it."]}}